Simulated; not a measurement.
{"formula": "Y2Mn4Zn3C3", "space_group": "C2/c", "property": "altermagnetism and spin splitting", "method": {"name": "r²SCAN", "program": "dft", "known_error": "Its classing of a given order agreed with a second analysis for all 137 antiferromagnets in our tests, so it is as sure as the calculated order and structure."}, "notes": ["The remaining notes are on the crystal's structure and ground state.", "r²SCAN can give a metal moments that are too large, or that the real one lacks, and can choose the wrong order."], "structure": {"cell": {"a": 9.343, "b": 5.366, "c": 13.442, "beta": 102.39}, "sites": [["Y", "8f", 0.0413, 0.0778, 0.8833], ["Mn", "8f", 0.1111, 0.4108, 0.0755], ["Mn", "8f", 0.2276, 0.425, 0.4244], ["Zn", "4e", 0, 0.4274, 0.25], ["Zn", "8f", 0.2478, 0.1677, 0.251], ["C", "4c", 0.25, 0.25, 0], ["C", "8f", 0.0914, 0.2751, 0.4998]], "relaxed_in": "r²SCAN", "starting_structure": "a calculated one from the Open Quantum Materials Database"}, "values": {"is_altermagnet": false, "largest_spin_moment_within_a_sphere_μB": 2.62, "best_other_order_less_best_altermagnet_meV_per_magnetic_atom": -14}, "ground_state": {"method": "r²SCAN", "program": "dft", "energy_above_hull_meV_per_atom": 17, "magnetic_order": "antiferromagnetic"}, "notes_on_the_results": {"notes": ["In the calculated order, spins are parallel out to 2.65 Å, and opposed in all of the Mn2–Mn2 pairs at 2.73 Å and in all of the Mn1–Mn1 pairs at 2.74 Å. An element's sites are numbered as they come in the structure. The real crystal's pattern can be another.", "It isn't an altermagnet, since an inversion takes one spin's atoms to the other's, which makes the two spins' bands the same at every k-point. Of the orders that were searched, the best altermagnet lies 14 meV per Mn higher."]}}